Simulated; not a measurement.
{"formula": "V8Mn", "space_group": "I4/mmm", "property": "magnetic ground state among collinear orders", "method": {"name": "r²SCAN", "program": "dft", "known_error": "On metals of V to Ni other than oxides and halides in our tests, it told rightly whether a magnet has a net moment or is an antiferromagnet in 82 of 96, made strong magnets' net moments 14% too large on average, and gave moments to 13 of 22 that have no magnetic order. Its competing phases and elements may have used any of our builds. Put on one zero, their energies agreed within 0.13 meV per atom in nine of ten, but about one magnetic run in fifty ended in another state."}, "notes": ["The moments are spins alone, and a site's is that within a sphere whose radius is about 0.4 of its atom's shortest bond.", "A label such as V1 counts that element's sites, in the structure's order.", "Moments that are too large can reverse the polarisation's sign, as they do in iron.", "In our tests r²SCAN made most magnetic metals' net moments too large, a few by over half. A weak moment can be several times too large, and even a large one may not be real."], "caution": "Some of these results are doubtful; see the notes after them.", "structure": {"cell": {"a": 8.902, "c": 2.936}, "sites": [["V", "8h", 0.3372, 0.3372, 0], ["V", "8i", 0.3337, 0, 0], ["Mn", "2a", 0, 0, 0]], "relaxed_in": "r²SCAN", "starting_structure": "a calculated one from the Alexandria database"}, "values": {"magnetic_order": "ferrimagnetic", "kind_of_order_is_decided_in_this_method": false, "net_moment_μB_per_formula_unit": 1.1, "magnetisation_T": 0.11, "site_moments_μB": {"V1": 0.44, "V2": 0.04, "Mn": -1.19}, "spin_polarisation_at_fermi_level_percent": -3, "list_of_orders": [{"order": "spins opposed in all of the Mn–V1 pairs at 2.51 Å, half of the V1–V2 pairs at 2.56 Å, all of the V1–V1 pairs at 2.66 Å and 3/4 of the Mn–Mn pairs at 6.45 Å (0.2 μB on Mn)", "energy_meV_per_magnetic_atom": -14.3}, {"order": "spins opposed in all of the Mn–V1 pairs at 2.51 Å, all of the V1–V2 pairs at 2.56 Å, none of the V1–V1 pairs at 2.66 Å and 1/4 of the Mn–Mn pairs at 6.45 Å (0.1 μB on V and 0.2 μB on Mn)", "energy_meV_per_magnetic_atom": -11.4}, {"order": "spins opposed in all of the Mn–V1 pairs at 2.51 Å, half of the V1–V1 pairs at 2.66 Å and half of the Mn–Mn pairs at 6.45 Å (0.2 μB on only half of the V and 0.6 μB on Mn)", "energy_meV_per_magnetic_atom": -5.2}, {"order": "parallel spins on Mn (0.1 μB on V and 0.4 μB on Mn)", "energy_meV_per_magnetic_atom": 0}]}, "ground_state": {"method": "r²SCAN", "program": "dft", "energy_above_hull_meV_per_atom": 14}, "notes_on_the_results": {"notes": ["By their coarse meshes of k-points, the list's energies can be several meV off.", "The polarisation is averaged over about 0.1 eV, and is negative since it favours the minority spin.", "The magnetic order is undecided, since the lowest states are too close to rank with confidence. One of them has opposed spins and no net moment, and the values are for another.", "No state is clearly lower than this one, of those found from 19 collinear starts. The list's distances and energies, per Mn, are from rougher runs with fewer k-points, on the structure relaxed from parallel spins. The order that ends lowest has all of Mn–V1 at 2.51 Å, none of V1–V1 at 2.66 Å and none of Mn–Mn at 6.45 Å opposed. With the two compared states relaxed and with the full k-points, the lowest of them lies 0.7 meV per Mn below this state, which is too little to count. The list leaves out further states, from −4.5 up."]}}